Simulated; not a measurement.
{"material": "amorphous Sb₁₂Ge₁₁Se₇₇", "family": "infrared chalcogenide glasses", "design": {"base": "Se", "second": "Ge", "second_percent": 11, "third": "Sb", "third_percent": 12, "fourth": null, "fourth_percent": 0}, "nominal_atomic_percent": {"Ge": 11.0, "Sb": 12.0, "Se": 77.0}, "method": "One cell of this glass, which learned potentials quenched from the melt and DFT then relaxed. One cell's values scatter about the glass's. The melts were cooled under a load, which was chosen to bring six trial glasses near their measured densities. So fast a quench leaves more disorder than a real glass has, and the composition may really crystallise or unmix. VASP then calculated the cells in r²SCAN+rVV10 at one k-point, without spin. A cell counts as relaxed if no force is over 0.15 eV/Å. A learned potential proposes how the ions follow a strain or a field, and directions in which it slides are pinned. That can leave one cell's modulus a fifth too high. The moduli are Voigt's averages, an upper bound. Neighbours are counted within 0.4 Å of the sum of their covalent radii but not across four-membered rings, and their means are over the atoms. The mean bond length averages each kind of bond's median. The formation energy is from the elements' crystals and molecules, whose runs had their own cutoff and k-meshes, with no correction. The electrons' responses are plain r²SCAN's. The spectrum is of independent electrons on a finer mesh, with the empty bands raised by HSE06's shift. Tauc's line is fitted where α is 100,000 to 400,000 per cm. The index is at 1550 nm, from that spectrum alone. The index leaves out the defects' absorption, below the Tauc gap or under 0.25 eV in r²SCAN. A nearly gapless cell's index can be a fifth from the others'.", "check_against_measurements": {"summary": "Against measurements on chalcogenide films and glasses, this method's mean error, and its root-mean-square error in a change, were: density 3% low and 4% (32 cases, and 1 with no value); Young's modulus 14% low and 20% (32 cases); index 7% high and 11% (18 cases); dielectric constant κ 4% high and 24% (8 cases, and 2 with no value); Tauc gap 22% low and 29% (27 cases). Over amorphous materials of all sorts, they were 1% high and 2% for 50 bond lengths, and 1% high and 13% for 53 coordination numbers. Between like materials the Tauc gap did no better than predicting no change. There were too few cases to judge dielectric constant κ. No formation energy or thermal conductivity was compared.", "properties": {"density": {"bar": "met", "least_change_taken_as_resolved": "10%"}, "Young's modulus": {"bar": "missed, with an error in a change of 20%, against a bar of 13% and 44% for predicting no change", "least_change_taken_as_resolved": "22%"}, "refractive index": {"bar": "missed, with an error in a change of 11%, against a bar of 3.5% and 22% for predicting no change", "least_change_taken_as_resolved": "13%"}, "mean bond length": {"bar": "missed, with an error in a change of 2.7% among films, against a bar of 2% and 22% for predicting no change", "least_change_taken_as_resolved": "4%"}, "mean coordination number": {"bar": "missed, with an error in a change of 13% (15% among films), against a bar of 10% and 69% for predicting no change", "least_change_taken_as_resolved": "17%"}}, "failed": {"Tauc gap, between like materials": "an error in a change of 29%, against a bar of 9% and 24% for predicting no change"}}, "atoms_in_the_cell": {"Ge": 11, "Sb": 12, "Se": 77}, "density_g_per_cm3": 4.578, "youngs_modulus_gpa": 14.257, "mean_coordination": 2.36, "mean_bond_length_angstrom": 2.46, "formation_energy_ev_per_atom": -0.091, "static_dielectric_constant": 10.866, "refractive_index": 2.765, "tauc_gap_ev": 1.638, "bulk_modulus_gpa": 12.334, "shear_modulus_gpa": 5.453, "electronic_dielectric_constant": 7.555, "hse06_gap_between_levels_at_gamma_ev": 0.964, "failures": [], "structure_from_the_learned_potential": {"cubic_cell_side_angstrom": 14.41, "positions_angstrom": {"Ge": [[0.85, 2.742, 2.715], [8.122, 12.212, 11.238], [1.471, 4.068, 6.171], [5.391, 1.9, 11.263], [7.06, 8.544, 5.267], [7.716, 10.35, 8.159], [1.103, 11.758, 8.333], [0.039, 9.043, 12.643], [1.28, 4.435, 13.439], [7.51, 1.878, 2.634], [6.03, 11.081, 13.801]], "Sb": [[11.018, 1.459, 3.001], [1.422, 2.383, 9.677], [8.438, 4.207, 0.398], [2.053, 8.928, 5.031], [12.882, 5.01, 7.985], [13.214, 11.664, 5.197], [12.174, 12.857, 9.748], [8.165, 13.097, 5.247], [9.339, 3.355, 8.642], [9.577, 6.903, 9.225], [4.257, 6.165, 2.386], [11.403, 0.523, 6.389]], "Se": [[12.644, 13.676, 2.776], [9.196, 12.112, 13.363], [10.593, 4.812, 10.441], [6.97, 5.063, 12.232], [14.311, 5.813, 5.898], [4.288, 1.015, 7.953], [11.808, 2.43, 0.694], [13.34, 2.745, 3.992], [1.894, 11.363, 4.077], [7.56, 6.385, 4.33], [0.335, 13.282, 9.989], [0.02, 13.911, 5.847], [0.291, 2.341, 7.274], [10.686, 7.075, 3.271], [9.914, 2.26, 13.738], [14.02, 10.265, 7.308], [6.09, 8.731, 8.837], [14.203, 8.431, 10.336], [1.048, 0.625, 1.567], [9.33, 10.683, 9.878], [6.076, 13.03, 0.797], [13.975, 4.86, 11.816], [6.603, 6.789, 1.279], [4.298, 9.583, 14.402], [5.535, 5.194, 4.445], [6.335, 2.658, 0.726], [4.637, 13.587, 9.385], [5.846, 2.466, 8.981], [11.68, 0.852, 8.96], [3.098, 0.593, 0.474], [3.23, 9.926, 12.331], [2.879, 10.449, 9.223], [13.542, 2.742, 10.947], [5.729, 13.856, 4.608], [11.129, 7.454, 12.626], [11.887, 12.32, 1.026], [0.711, 4.689, 1.32], [11.569, 7.24, 7.599], [8.833, 1.006, 6.21], [2.093, 13.115, 6.653], [9.26, 10.525, 3.166], [7.41, 1.099, 12.289], [3.744, 0.164, 11.33], [9.03, 3.675, 2.999], [5.929, 1.756, 4.425], [2.65, 3.292, 4.24], [3.958, 13.083, 1.735], [2.317, 2.495, 12.757], [8.167, 10.054, 13.901], [8.805, 14.346, 2.331], [1.438, 10.927, 1.787], [6.656, 12.24, 7.319], [1.882, 8.276, 9.337], [13.202, 12.939, 13.575], [11.037, 12.315, 6.567], [11.051, 3.621, 6.654], [0.146, 7.991, 3.556], [2.627, 6.385, 13.106], [1.9, 4.961, 9.471], [8.336, 0.014, 10.401], [8.977, 9.123, 6.572], [6.944, 10.231, 3.537], [12.416, 6.453, 1.795], [12.155, 9.431, 13.25], [3.282, 4.751, 7.558], [9.779, 8.73, 1.807], [6.198, 6.97, 13.339], [11.711, 14.034, 12.106], [1.027, 7.637, 14.316], [13.851, 9.754, 2.094], [11.462, 5.613, 14.292], [5.135, 8.559, 6.684], [7.855, 5.389, 8.018], [5.874, 11.468, 11.441], [1.249, 11.095, 12.821], [4.718, 3.837, 12.452], [4.131, 8.571, 3.41]]}}, "structure_relaxed_by_dft": {"cubic_cell_side_angstrom": 14.463, "positions_angstrom": {"Ge": [[0.728, 2.545, 2.69], [8.083, 12.371, 11.174], [1.388, 3.958, 6.165], [5.226, 1.841, 11.421], [7.038, 8.483, 5.218], [7.46, 10.3, 8.151], [1.244, 11.879, 8.32], [0.137, 9.137, 12.676], [1.226, 4.536, 13.598], [7.799, 2.135, 3.002], [6.205, 11.205, 13.858]], "Sb": [[11.233, 1.659, 2.514], [1.316, 2.388, 9.731], [8.468, 4.255, 0.284], [2.031, 8.579, 4.964], [12.85, 5.004, 7.992], [13.35, 11.575, 5.275], [12.216, 12.899, 9.842], [8.001, 12.959, 5.58], [9.338, 3.463, 8.842], [9.618, 7.058, 9.075], [4.467, 5.717, 2.38], [11.255, 0.443, 6.521]], "Se": [[12.734, 13.882, 2.667], [9.381, 12.169, 13.172], [10.706, 5.052, 10.418], [7.087, 4.803, 12.526], [14.255, 5.654, 5.799], [4.19, 1.218, 8.042], [11.836, 2.633, 0.184], [13.184, 2.705, 4.0], [2.113, 11.091, 4.195], [7.738, 6.379, 4.248], [0.335, 13.238, 10.035], [0.056, 13.904, 5.703], [0.155, 2.317, 7.341], [10.746, 7.42, 3.121], [9.787, 2.264, 13.565], [14.325, 10.26, 7.301], [6.038, 8.496, 8.808], [0.075, 8.521, 10.355], [1.082, 0.425, 1.565], [9.184, 10.897, 9.67], [6.293, 13.089, 0.901], [14.157, 5.11, 11.841], [6.653, 6.779, 1.259], [4.551, 9.634, 0.072], [5.823, 5.057, 4.55], [6.492, 2.75, 1.122], [4.571, 13.75, 9.33], [5.69, 2.651, 9.212], [11.837, 0.86, 9.017], [3.217, 0.524, 0.577], [3.368, 9.808, 12.519], [3.094, 10.704, 9.245], [13.57, 2.963, 11.115], [5.907, 14.11, 4.467], [11.037, 7.946, 12.357], [12.044, 12.414, 0.984], [0.187, 4.412, 1.283], [11.606, 7.253, 7.427], [8.698, 0.479, 7.053], [2.123, 13.335, 6.652], [8.988, 10.729, 3.149], [7.258, 1.048, 12.406], [3.611, 0.09, 11.363], [9.642, 3.637, 3.319], [6.273, 1.916, 4.821], [2.509, 3.05, 4.235], [4.123, 13.027, 1.726], [2.228, 2.517, 12.951], [8.324, 10.125, 13.73], [9.044, 0.133, 2.596], [1.611, 10.824, 1.893], [6.17, 11.997, 7.184], [2.232, 8.474, 9.463], [13.354, 13.032, 13.583], [11.239, 12.256, 6.703], [10.965, 3.588, 6.777], [14.385, 8.004, 3.585], [2.674, 6.428, 13.527], [1.959, 4.929, 9.458], [8.253, 0.163, 10.448], [8.872, 9.25, 6.536], [6.722, 10.161, 3.499], [12.232, 6.824, 1.396], [12.291, 9.748, 13.092], [3.247, 4.666, 7.474], [9.754, 9.096, 1.693], [6.236, 6.891, 13.403], [11.935, 14.245, 12.131], [0.86, 7.67, 14.435], [13.959, 9.891, 2.14], [11.229, 6.052, 13.927], [5.11, 8.262, 6.634], [7.842, 5.413, 8.061], [5.861, 11.608, 11.509], [1.457, 11.115, 12.941], [4.503, 3.586, 12.864], [3.998, 8.151, 3.247]]}}, "run_times": ["melt and quench on a learned NEP in LAMMPS, and an anneal on PET-MAD-S 1.6, 6 runs (100 atoms): 928 to 1,074 s each on 4 vCPUs (AMD EPYC).", "r²SCAN+rVV10 relaxation in VASP, 6 runs (100 atoms): 755 to 1,615 s each on 16 vCPUs (AMD EPYC, Intel Xeon).", "r²SCAN response to a field in VASP, 3 runs (100 atoms): 1,951 to 3,260 s each on 16 vCPUs (AMD EPYC).", "r²SCAN+rVV10 force constants in VASP, 3 runs (100 atoms): 519 to 710 s each on 16 vCPUs (AMD EPYC).", "r²SCAN+rVV10 elastic constants in VASP, 6 runs (100 atoms): 959 to 1,796 s each on 16 vCPUs (AMD EPYC).", "HSE06 levels in VASP, 4 runs (100 atoms): 193 to 242 s each on 16 vCPUs (AMD EPYC).", "r²SCAN optical spectrum in VASP, 4 runs (100 atoms): 446 to 734 s each on 16 vCPUs (AMD EPYC, Intel Xeon).", "r²SCAN response to a field in VASP, with no result: 102 s on 16 vCPUs (AMD EPYC)."]}